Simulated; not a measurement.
{"formula": "Cs2TlFeF6", "space_group": "Fm-3m", "property": "electronic permittivity and Born charges", "method": {"name": "HSE06 perturbation theory, with the ions held, on the structure from r²SCAN+U (U = 2.5 eV on Fe), in its magnetic order and averaged over that order's domains", "program": "dft", "known_error": "In our tests of HSE06 on 15 magnetic insulators, beside four in which it gave no value or didn't finish, the electronic permittivity was typically 6% from the measured one, and no crystal's mean error was much over 10%, except in two compounds of Eu, whose values were 20 and 51% too high."}, "notes": ["The indices and the reflectance, at normal incidence, hold well below the gap and above the vibrations, and the polarisability is by Clausius and Mossotti's relation.", "Tensors have x along a and y in the plane of a and b, and a Born tensor is that of the atom at its site's listed position, with a row for each direction of the field.", "The structure's stability wasn't tested in HSE06.", "The values leave out spin–orbit coupling.", "The remaining notes are on the crystal's structure and ground state.", "In our tests on five chlorides and bromides, the gap in r²SCAN with a U was up to 1.5 eV too narrow. We have tested no fluoride, whose gap may be several eV too narrow.", "r²SCAN+U can choose the wrong magnetic order, or give one to a crystal that really has none."], "values": {"electronic_permittivity": 2.62, "refractive_index": 1.62, "principal_refractive_indices": [1.618, 1.618, 1.618], "birefringence": 0.0, "reflectance_below_the_gap": 0.056, "electronic_polarisability_Å3_per_formula_unit": 16.4, "electronic_permittivity_tensor": [[2.62, 0, 0], [0, 2.62, 0], [0, 0, 2.62]], "born_charges_e": [{"site": "Cs", "mean": 1.35}, {"site": "Tl", "mean": 1.78}, {"site": "Fe", "mean": 3.69}, {"site": "F", "mean": -1.36, "tensor": [[-2.32, 0, 0], [0, -0.88, 0], [0, 0, -0.88]]}]}, "structure": {"cell": {"a": 9.226}, "sites": [["Cs", "8c", 0.25, 0.25, 0.25], ["Tl", "4a", 0, 0, 0], ["Fe", "4b", 0.5, 0.5, 0.5], ["F", "24e", 0.2889, 0, 0]], "relaxed_in": "r²SCAN+U (U = 2.5 eV on Fe)", "starting_structure": "a calculated one from the Materials Project"}, "ground_state": {"method": "r²SCAN+U", "program": "dft", "energy_above_hull_meV_per_atom": 0, "magnetic_order": "antiferromagnetic"}, "run_times": {"this_property": ["HSE06 single point (20 atoms, 16 k-points, spin-polarised): 28 s on 16 vCPUs (AMD EPYC).", "HSE06 DFPT permittivity and Born charges with their ground state (20 atoms, 16 k-points, spin-polarised): 6.1 min on 32 vCPUs (Intel Xeon).", "Together these used 3.4 vCPU-hours."]}}